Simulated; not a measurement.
{"formula": "Tl2ThBr6", "space_group": "P2_1/c", "property": "orbital make-up of the electronic states", "method": {"name": "r²SCAN+rVV10, with Löwdin's projections of the states", "program": "our DFT code", "known_error": "In our tests on 61 crystals, our DFT code and VASP agreed within 0.05 eV on a centre and 1 point on a share nine times in ten, but another choice of orbitals often changes a share by 10 to 60% of itself, and typically moves a centre by 0.1 eV, or by 0.3 for an early metal's d and 0.7 for a metal's p."}, "notes": ["Our DFT code projects the states on free atoms' orbitals, made orthogonal by Löwdin's method, and our own script averages over energy, so counts and shares are approximate.", "A shell's centre is the mean energy of the middle 80% of its filled states, over all its element's atoms, and its marks are the means around their 10% and 90% points. Its count includes its share of the bonds, so a formally empty shell has one too.", "Energies are from the valence-band top, and states are counted down to −12 eV, or −17 for Tl 6s, Tl 6p, Th 6d and Br 4p. A shell may have gaps between its marks, so its centre is a mean and needn't be a level. Weight in a distant band can pull a mark far out, and the centre too.", "The shares of the highest filled and the lowest empty state are means over any states that are degenerate with them. Those within 0.3 eV can differ, since a flatter band nearby can outweigh that state.", "In reality the 5f states of Th are much changed by spin–orbit coupling and by correlation, which are left out, so their figures are only a rough guide.", "The rest of the states lies in shells that aren't named, such as most elements' outer s, or in no orbital, as between the atoms. Most metals' empty p shells aren't projected on, so their neighbours' counts and shares take in part of that weight.", "The d shell of Th is wide enough to take in part of the neighbours' states, so its weight in the filled states can be too high.", "The f shell of Th is empty in the free atom, so its count is mixed in from other states, and its weight in the filled states depends much on the projection.", "r²SCAN puts the empty f levels of Th too low, so their share of the lowest empty states can be too high.", "These states are calculated without spin–orbit coupling, which would split Br 4p, Th 5f, Th 6d and Tl 6p.", "The remaining notes are on the crystal's structure and ground state.", "Without spin–orbit coupling, the gap in r²SCAN+rVV10 of a halide of Tl or Pb is typically about 10% too narrow.", "With spin–orbit coupling a gap in r²SCAN+rVV10 is usually too narrow, so it needn't be nearer the real one than the gap without."], "caution": "The crystal's structure or ground state is in some doubt; see the notes after the results.", "structure": {"cell": {"a": 7.4, "b": 8.159, "c": 12.731, "beta": 123.93}, "sites": [["Tl", "4e", 0.2796, 0.0888, 0.7508], ["Th", "2a", 0, 0, 0], ["Br", "4e", 0.1616, 0.019, 0.2607], ["Br", "4e", 0.2293, 0.7009, 0.0467], ["Br", "4e", 0.3649, 0.1845, 0.0467]], "relaxed_in": "r²SCAN+rVV10", "starting_structure": "a calculated one from the Alexandria database"}, "values": {"filled_shells": {"Tl 6s": {"electrons_per_atom": 2.0, "centre_eV": -3.08, "lower_mark_eV": -4.3, "upper_mark_eV": -0.2}, "Tl 6p": {"electrons_per_atom": 0.8, "centre_eV": null, "lower_mark_eV": null, "upper_mark_eV": -1.1}, "Th 6d": {"electrons_per_atom": 2.1, "centre_eV": null, "lower_mark_eV": null, "upper_mark_eV": -1.1}, "Th 5f": {"electrons_per_atom": 0.6, "centre_eV": -1.0, "lower_mark_eV": -1.7, "upper_mark_eV": -0.5}, "Br 4p": {"electrons_per_atom": 5.3, "centre_eV": -1.38, "lower_mark_eV": -2.6, "upper_mark_eV": -0.5}}, "shares_within_0.3_eV_of_the_valence_band_top_percent": {"Br 4p": 72, "Tl 6s": 24, "Th 5f": 2, "Th 6d": 2, "Tl 6p": 1, "the rest": 1}, "shares_within_0.3_eV_of_the_conduction_band_bottom_percent": {"Th 5f": 78, "Tl 6p": 12, "Th 6d": 5, "Br 4p": 2, "the rest": 3}, "shares_of_the_highest_filled_state_percent": {"Br 4p": 73, "Tl 6s": 24, "Th 5f": 1, "Th 6d": 1, "the rest": 1}, "shares_of_the_lowest_empty_state_percent": {"Th 5f": 67, "Tl 6p": 25, "Br 4p": 2, "Th 6d": 1, "the rest": 4}}, "ground_state": {"method": "r²SCAN+rVV10", "program": "our DFT code", "energy_above_hull_meV_per_atom": 19, "magnetic_order": "none"}, "notes_on_the_results": {"notes": ["Part of Tl 6p lies far down, among the s bands, which pull its lower mark down to −13.5 eV, and can pull its centre too, which comes out at −3.47 eV, so neither is given as a value.", "Part of Th 6d lies far down, among the s bands, which pull its lower mark down to −13.7 eV, and can pull its centre too, which comes out at −3.43 eV, so neither is given as a value.", "The remaining notes are on the crystal's structure and ground state.", "The crystal's relaxation moved far from the starting structure.", "The crystal lies 19 meV per atom above another structure of this formula, one built by analogy with a form of In₂ThBr₆, in space group C2/c."]}, "run_times": {"this_property": ["Our DFT code, r²SCAN+rVV10 single point with density of states (18 atoms, 36 k-points, 336-point k-mesh for the density of states): 80 s on 16 vCPUs (Intel Xeon)."]}}